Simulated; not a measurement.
{"material": "amorphous SiO₂/largely crystalline HfO₂ with an oxide layer of 75% Pb and 25% Sc", "family": "dipole layers between amorphous silica and largely crystalline hafnia", "design": {"dopant": "Sc", "codopant": "Pb", "share": 75}, "added_cations_1e14_per_cm2": {"Pb": 5.44, "Sc": 1.81}, "method": "Learned potentials made this structure. NEP89 quenched the two films, and PET-MAD relaxed them, and then, with every mass set to 25 u, melted the middle of the stack at 5000 K, held it at 3200 K for 4.5 ps, cooled it to 1400 K in 9 ps and then to 100 K, and relaxed it. r²SCAN at 500 eV (PAW, Γ point, dipole correction) then relaxed it for up to 12 steps, towards 0.12 eV/Å. Atoms tagged 0 stayed where the potentials put them, and those tagged 2 moved as one body. The undoped stacks' and crystalline oxides' values were calculated beforehand in the DFT code, with the same PAW files. A threshold shift is the vacuum step of a blank, which is the same stack with a layer of HfO₂, less this stack's.", "check_against_measurements": "This method missed its check: for six elements, differences between mean shifts were 0.32 V off, where 0.25 was allowed and predicting no change gives 0.44. That supports a large change's direction, and not its size. The other quantities are unchecked. No measured shift was compared for Pb. Measured with Sc alone, in other stacks: −0.05 V for a whole film of its oxide, with fixed charge taken out (Adachi et al., ECS Transactions 11(4), 157, 2007).", "limits": "There is no silicon channel, gate metal or fixed charge, and the layer was put at the interface by hand. The potentials have no explicit long-range electrostatics. PET-MAD's energies favour large dipoles more than r²SCAN's do, so it probably exaggerates differences between layers. The slab's free faces can set its gap. The melt's height is fixed by an assumed volume for each oxide, which the added thickness mostly repeats.", "note": "This is one small glass. Its step scatters from glass to glass by 0.6 to 1.2 V, depending on the layer, so only the mean of many is a prediction. A state's shares are as the DFT code divides it among the atoms, and another division would give other shares.", "zero_of_the_shifts": "The blank only adds HfO₂ to HfO₂, which should shift nothing, yet its vacuum step lies 0.26 ± 0.05 V from that of the stack with no layer, for an unknown cause. So the zero of these shifts is unsure by about that much, and those from the blank were mostly more negative than the measured ones.", "threshold_shift_of_all_cells_V": {"mean": -0.781, "standard_error": 0.069, "cells": 127, "mean_from_the_stack_with_no_layer": -0.507}, "r2SCAN": {"vacuum_step_hafnia_less_silica_eV": -0.795, "slab_gap_eV": 3.999, "highest_filled_state_shares": {"O": 0.77, "Si": 0.01, "Hf": 0.01, "Pb": 0.19, "Sc": 0.01}, "lowest_empty_state_shares": {"O": 0.39, "Si": 0.01, "Hf": 0.07, "Pb": 0.49, "Sc": 0.04}, "threshold_shift_V": -0.17, "largest_force_left_eV_per_angstrom": 0.099, "dopants": {"Pb": {"effective_coordination_number": 3.54, "oxygen_bond_angstrom": 2.365, "share_of_its_oxygens_on_Si": 0.39, "share_of_its_oxygens_on_Hf": 0.56}, "Sc": {"effective_coordination_number": 4.36, "oxygen_bond_angstrom": 2.041, "share_of_its_oxygens_on_Si": 0.38, "share_of_its_oxygens_on_Hf": 0.38}}, "Si_O_Si_bridges": 44, "oxygens_on_one_Si": 8, "O_O_bonds": 0}, "HSE06_on_that_structure": {"vacuum_step_hafnia_less_silica_eV": -0.857, "slab_gap_eV": 4.753}, "structure_from_the_learned_potentials": {"cell_angstrom": [10.5, 10.5, 29.0], "elements": "O Si Si Si O O O Si O O O O O O O Si O O Si Si O O Si O O Si O O Si O Si O Si O Si O O O Si O O O O O Si Si O O O Si O O O O Si O O Si O O O O O Si O Si O Si Si Si O O O O Hf O O O Hf Hf O Hf O Hf Hf O O Hf O O O O Hf O O O O Hf Hf O O O Hf O O Hf O O O O Hf O Hf Hf O O Hf Hf Hf O O O O O O O O O Hf O O Hf Hf Hf Hf O O O O Hf O O O O O Pb O O O Pb O Pb O O Sc Pb O O Pb Sc Pb", "tags": "00010101100101010011101101110001011110000001000010010101011110101100010112121211111222221212111212222222112122211212121121221211112122121122211111111111111111111", "positions_angstrom": [[7.743, 0.365, 5.398], [9.655, 6.299, 8.017], [7.18, 1.645, 6.274], [8.499, 7.034, 10.887], [1.966, 5.513, 5.6], [2.691, 3.929, 9.541], [10.245, 7.582, 7.232], [2.381, 9.585, 10.164], [1.929, 0.576, 10.662], [6.762, 8.245, 5.204], [7.498, 1.3, 7.852], [9.8, 0.442, 10.154], [8.402, 5.485, 7.367], [5.199, 9.829, 13.142], [0.429, 5.288, 7.939], [9.142, 10.378, 13.69], [3.124, 0.401, 6.625], [3.268, 7.054, 7.363], [1.174, 8.738, 12.605], [1.779, 3.891, 10.876], [6.912, 6.841, 10.871], [9.973, 4.476, 5.647], [5.345, 6.394, 11.017], [4.652, 7.405, 12.121], [5.882, 6.712, 7.191], [0.192, 5.809, 12.481], [8.906, 8.579, 11.185], [7.269, 10.191, 9.964], [1.796, 0.036, 7.495], [5.55, 1.588, 6.074], [4.544, 6.226, 7.949], [1.315, 8.643, 10.973], [3.195, 3.532, 8.041], [9.201, 6.674, 9.493], [8.098, 1.768, 15.72], [6.562, 1.48, 15.129], [9.178, 1.312, 14.535], [1.057, 1.199, 8.389], [6.973, 10.341, 8.4], [4.412, 6.795, 5.065], [4.245, 4.676, 7.567], [9.366, 8.758, 5.213], [4.045, 2.17, 8.15], [2.608, 3.557, 12.229], [7.913, 9.271, 5.793], [8.308, 4.665, 5.969], [7.144, 5.593, 5.166], [2.264, 9.379, 8.54], [0.351, 4.81, 13.742], [2.872, 6.86, 5.785], [5.365, 10.351, 8.042], [4.687, 6.524, 9.531], [7.734, 9.245, 7.442], [3.866, 9.431, 10.783], [6.051, 6.814, 5.58], [0.583, 2.781, 10.575], [7.751, 3.126, 5.943], [8.608, 10.136, 10.883], [0.162, 9.888, 13.209], [8.336, 0.727, 16.906], [0.725, 7.253, 13.064], [1.903, 3.441, 7.029], [9.136, 6.083, 12.048], [0.908, 4.65, 6.506], [1.009, 5.308, 11.17], [4.141, 8.933, 12.331], [0.64, 10.018, 6.524], [0.274, 8.526, 6.032], [4.538, 0.976, 7.192], [0.664, 1.299, 9.952], [1.712, 7.989, 5.395], [8.342, 0.352, 12.311], [8.183, 3.291, 16.31], [2.263, 5.658, 22.114], [10.275, 2.085, 19.832], [10.236, 2.162, 21.907], [6.373, 2.08, 18.241], [2.264, 9.158, 22.117], [4.782, 2.126, 19.576], [4.661, 5.559, 19.846], [6.143, 4.011, 20.043], [9.964, 5.514, 19.714], [0.862, 5.66, 18.255], [3.73, 9.157, 23.514], [6.394, 0.414, 22.412], [7.509, 2.165, 22.115], [4.982, 5.663, 21.93], [6.394, 7.412, 22.413], [0.992, 2.086, 18.245], [5.025, 0.411, 23.887], [2.694, 9.006, 13.139], [7.84, 3.914, 23.931], [10.195, 9.133, 19.781], [5.949, 6.05, 18.35], [0.879, 3.914, 20.21], [7.507, 9.163, 22.118], [3.715, 0.297, 19.301], [3.73, 2.156, 23.514], [8.986, 2.162, 23.495], [10.279, 7.412, 23.862], [7.838, 0.415, 23.93], [10.235, 5.661, 21.907], [3.728, 5.657, 23.512], [4.981, 9.162, 21.931], [0.93, 7.39, 20.259], [2.148, 7.287, 18.508], [2.582, 7.406, 23.931], [8.911, 0.569, 19.836], [2.582, 3.907, 23.93], [5.025, 7.408, 23.888], [1.15, 0.407, 22.395], [3.855, 2.48, 14.365], [4.663, 6.242, 16.496], [1.15, 3.907, 22.393], [6.09, 0.41, 20.282], [2.581, 0.407, 23.935], [7.219, 4.111, 18.174], [8.986, 5.661, 23.495], [2.154, 3.791, 18.247], [3.587, 3.766, 19.93], [10.28, 3.909, 23.863], [8.94, 7.283, 20.16], [10.277, 0.412, 23.863], [5.025, 3.911, 23.889], [6.168, 7.486, 20.372], [4.982, 2.164, 21.932], [8.921, 3.622, 19.386], [6.115, 9.116, 18.325], [4.812, 9.186, 19.869], [3.457, 7.811, 17.014], [2.264, 2.156, 22.117], [7.48, 7.439, 18.813], [1.149, 7.408, 22.393], [8.985, 9.161, 23.495], [7.438, 0.234, 18.583], [7.508, 5.662, 22.116], [3.639, 7.49, 19.862], [8.48, 5.764, 18.148], [7.84, 7.412, 23.929], [6.394, 3.913, 22.413], [10.235, 9.162, 21.907], [3.77, 2.498, 17.707], [0.865, 0.332, 20.323], [1.765, 3.9, 16.231], [5.133, 4.954, 11.643], [1.324, 5.951, 15.501], [5.737, 4.372, 16.699], [8.666, 9.022, 18.371], [6.276, 6.953, 15.59], [7.592, 5.189, 14.72], [1.058, 8.985, 18.245], [6.299, 9.232, 15.247], [8.349, 9.222, 14.425], [5.941, 3.905, 14.107], [4.194, 4.47, 13.328], [1.52, 2.619, 14.266], [3.407, 5.508, 18.133], [3.592, 5.648, 14.887], [5.673, 1.656, 12.93], [5.052, 2.716, 15.956], [2.265, 0.324, 17.488]]}, "structure_after_r2SCAN": {"cell_angstrom": [10.5, 10.5, 29.0], "elements": "O Si Si Si O O O Si O O O O O O O Si O O Si Si O O Si O O Si O O Si O Si O Si O Si O O O Si O O O O O Si Si O O O Si O O O O Si O O Si O O O O O Si O Si O Si Si Si O O O O Hf O O O Hf Hf O Hf O Hf Hf O O Hf O O O O Hf O O O O Hf Hf O O O Hf O O Hf O O O O Hf O Hf Hf O O Hf Hf Hf O O O O O O O O O Hf O O Hf Hf Hf Hf O O O O Hf O O O O O Pb O O O Pb O Pb O O Sc Pb O O Pb Sc Pb", "tags": "00010101100101010011101101110001011110000001000010010101011110101100010112121211111222221212111212222222112122211212121121221211112122121122211111111111111111111", "positions_angstrom": [[7.743, 0.365, 5.398], [9.655, 6.299, 8.017], [7.18, 1.645, 6.274], [8.505, 6.908, 10.895], [1.966, 5.513, 5.6], [2.68, 3.876, 9.536], [10.245, 7.582, 7.232], [2.424, 9.471, 10.16], [1.934, 0.445, 10.673], [6.762, 8.245, 5.204], [7.498, 1.3, 7.852], [9.833, 0.305, 10.109], [8.402, 5.485, 7.367], [5.338, 9.532, 13.076], [0.429, 5.288, 7.939], [9.269, 10.064, 13.6], [3.124, 0.401, 6.625], [3.268, 7.054, 7.363], [1.285, 8.488, 12.552], [1.774, 3.774, 10.865], [6.926, 6.704, 10.864], [9.973, 4.476, 5.647], [5.373, 6.213, 10.975], [4.642, 7.17, 12.084], [5.882, 6.712, 7.191], [0.198, 5.625, 12.459], [8.915, 8.455, 11.145], [7.286, 10.146, 9.956], [1.796, 0.036, 7.495], [5.55, 1.588, 6.074], [4.544, 6.226, 7.949], [1.412, 8.443, 10.922], [3.195, 3.532, 8.041], [9.22, 6.592, 9.502], [8.264, 1.288, 15.617], [6.758, 1.033, 14.956], [9.399, 0.952, 14.472], [1.057, 1.199, 8.389], [6.973, 10.341, 8.4], [4.412, 6.795, 5.065], [4.245, 4.676, 7.567], [9.366, 8.758, 5.213], [4.045, 2.17, 8.15], [2.628, 3.386, 12.181], [7.913, 9.271, 5.793], [8.308, 4.665, 5.969], [7.144, 5.593, 5.166], [2.264, 9.379, 8.54], [0.319, 4.545, 13.642], [2.872, 6.86, 5.785], [5.365, 10.351, 8.042], [4.696, 6.484, 9.52], [7.734, 9.245, 7.442], [3.916, 9.298, 10.763], [6.051, 6.814, 5.58], [0.582, 2.657, 10.599], [7.751, 3.126, 5.943], [8.644, 10.005, 10.837], [0.283, 9.648, 13.103], [8.488, 0.162, 16.726], [0.813, 7.028, 13.046], [1.903, 3.441, 7.029], [9.147, 5.955, 12.045], [0.908, 4.65, 6.506], [1.009, 5.183, 11.129], [4.217, 8.719, 12.28], [0.64, 10.018, 6.524], [0.274, 8.526, 6.032], [4.538, 0.976, 7.192], [0.681, 1.19, 9.956], [1.712, 7.989, 5.395], [8.421, 0.166, 12.294], [8.383, 2.774, 16.238], [2.462, 4.997, 21.879], [10.473, 1.443, 19.598], [10.436, 1.502, 21.672], [6.541, 1.459, 18.042], [2.463, 8.498, 21.882], [4.961, 1.465, 19.356], [4.835, 4.89, 19.638], [6.315, 3.355, 19.855], [10.155, 4.873, 19.492], [1.051, 5.016, 18.038], [3.929, 8.496, 23.279], [6.593, -0.247, 22.177], [7.708, 1.504, 21.88], [5.181, 5.002, 21.695], [6.593, 6.751, 22.178], [1.187, 1.445, 17.996], [5.224, -0.25, 23.652], [2.786, 8.796, 13.104], [8.039, 3.253, 23.696], [10.394, 8.505, 19.547], [6.146, 5.407, 18.177], [1.075, 3.258, 19.972], [7.706, 8.503, 21.882], [3.913, -0.364, 19.064], [3.929, 1.496, 23.279], [9.186, 1.501, 23.26], [10.478, 6.752, 23.627], [8.038, -0.246, 23.695], [10.434, 5.001, 21.672], [3.928, 4.996, 23.277], [5.18, 8.502, 21.696], [1.129, 6.736, 20.034], [2.35, 6.642, 18.331], [2.781, 6.746, 23.696], [9.106, -0.066, 19.631], [2.781, 3.246, 23.695], [5.224, 6.748, 23.652], [1.349, -0.253, 22.16], [4.029, 2.047, 14.112], [4.892, 5.713, 16.346], [1.349, 3.246, 22.157], [6.272, -0.251, 20.053], [2.78, -0.254, 23.7], [7.408, 3.498, 18.002], [9.186, 5.0, 23.26], [2.329, 3.153, 18.013], [3.761, 3.112, 19.694], [10.479, 3.248, 23.628], [9.147, 6.657, 19.926], [10.476, -0.249, 23.628], [5.224, 3.25, 23.654], [6.389, 6.873, 20.138], [5.182, 1.503, 21.696], [9.105, 2.987, 19.198], [6.325, 8.482, 18.086], [5.011, 8.51, 19.625], [3.75, 7.286, 16.955], [2.464, 1.495, 21.882], [7.694, 6.816, 18.577], [1.348, 6.748, 22.158], [9.185, 8.501, 23.26], [7.627, -0.395, 18.392], [7.708, 5.002, 21.88], [3.832, 6.812, 19.704], [8.679, 5.132, 17.942], [8.039, 6.751, 23.694], [6.593, 3.252, 22.178], [10.434, 8.501, 21.672], [3.948, 1.869, 17.463], [1.069, -0.31, 20.078], [1.944, 3.339, 15.992], [5.192, 4.731, 11.488], [1.503, 5.433, 15.377], [5.935, 3.805, 16.465], [8.872, 8.41, 18.147], [6.506, 6.477, 15.479], [7.794, 4.693, 14.598], [1.257, 8.329, 18.024], [6.466, 8.775, 15.128], [8.498, 8.86, 14.271], [6.157, 3.445, 13.839], [4.371, 4.051, 13.175], [1.719, 2.114, 14.047], [3.591, 4.883, 17.9], [3.796, 5.172, 14.745], [5.936, 1.298, 12.703], [5.185, 2.177, 15.756], [2.483, -0.346, 17.247]]}, "run_times": ["melt and quench of 2 cells with the learned potential PET-MAD, 64 runs (161 atoms): 2,574 to 8,389 s each on 4 vCPUs (AMD EPYC, Intel Xeon).", "r²SCAN relaxation, 128 runs (161 atoms): 114 to 1,259 s each on 16 vCPUs (AMD EPYC, Intel Xeon).", "HSE06 single point, 4 runs (161 atoms): 429 to 962 s each on 16 vCPUs (AMD EPYC, Intel Xeon)."]}